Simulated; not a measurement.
{"formula": "AgCrHfS4", "space_group": "P2", "property": "band gap", "method": {"name": "HSE06, without phonons or spin–orbit coupling, but for the values that name the coupling", "program": "dft", "known_error": "In our tests on 44 magnetic insulators of 3d metals, HSE06 missed the measured gap, mostly an edge of absorption, by 0.7 eV on average, and was usually too wide."}, "notes": ["Whether the gap is direct is judged in the zone of the magnetic cell, which is twice as large as the crystal's primitive cell and folds its bands.", "HSE06 can open a false gap in a magnetic chalcogenide, pnictide or intermetallic compound of V, Cr, Fe, Co or Ni that is really a metal, or make a real gap far too wide: in one of our tests three times the measured one.", "That is with the moments along c, and is only an estimate, since a magnet's band edges may be other states in the two methods.", "The remaining notes are on the crystal's structure and ground state.", "r²SCAN can choose the wrong magnetic order, or give one to a crystal that really has none."], "caution": "The crystal's structure or ground state is in some doubt; see the notes after the results.", "structure": {"cell": {"a": 6.168, "b": 7.142, "c": 6.552, "beta": 95.53}, "sites": [["Ag", "1a", 0, 0, 0], ["Ag", "1a", 0, 0.4364, 0], ["Cr", "1b", 0, 0.4087, 0.5], ["Cr", "1d", 0.5, 0.1538, 0.5], ["Hf", "1b", 0, -0.0827, 0.5], ["Hf", "1d", 0.5, 0.6451, 0.5], ["S", "2e", 0.1822, 0.6523, 0.7201], ["S", "2e", 0.1973, 0.1702, 0.7116], ["S", "2e", 0.3054, 0.3935, 0.2919], ["S", "2e", 0.3196, -0.0881, 0.282]], "relaxed_in": "r²SCAN", "starting_structure": "a calculated one from the Materials Project"}, "values": {"band_gap_eV": 1.92, "gap_type": "indirect", "least_direct_gap_eV": 2.11, "band_gap_with_spin_orbit_eV": 1.91}, "ground_state": {"method": "r²SCAN", "program": "dft", "energy_above_hull_meV_per_atom": 24, "band_gap_eV": 1.29, "band_gap_with_spin_orbit_eV": 1.28, "magnetic_order": "antiferromagnetic"}, "notes_on_the_results": {"notes": ["The gap with spin–orbit coupling is HSE06's, less the 0.01 eV that the coupling takes from the gap in r²SCAN on this structure.", "The remaining notes are on the crystal's structure and ground state.", "The crystal's relaxation moved far from the starting structure.", "Another structure of this formula, one from the Materials Project in space group Imma, lies 21 meV per atom below the crystal."]}, "run_times": {"this_property": ["HSE06 single point with band energies (28 atoms, 16 k-points, bands at 6 k-points, spin-polarised): 1.9 min on 32 vCPUs (AMD EPYC)."]}}